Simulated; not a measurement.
{"series": "A free film of polar orthorhombic (Pmn2₁) HfO2 with (011) faces, 5 layers of cations thick, at its crystal's own lattice", "what_changes": "what cancels the polarisation's bound charge", "about": "These values are gathered from the members' own records, and the series may have further members that aren't given here. A pair of members is compared in the methods that have both. The methods disagree on it if two put it in opposite orders, each by more than any stated margin, and it's otherwise too close to tell if one is within that margin. Signs are counted likewise. A percentage is null where the mean size is within the margin. Agreement between methods doesn't show that they're right.", "quantities": [{"quantity": "the film's gap, in eV", "methods_and_checks": [{"for": ["nothing"], "about": "Single points, in VASP unless another code is named, on r²SCAN+rVV10 structures that the learned potential PET-MAD searched, at 0 K with static nuclei. One-shot HSE06 is HSE06's energy and levels on r²SCAN+rVV10's orbitals, without self-consistency. The crystals' ionisation energies in HSE06, one-shot or self-consistent, against 9 from photoemission on oxides and GaN: 7% off on average (our mark is 10%), and 3 are too large in size; the changes between them are 71% off (mark 50%), and 24 of 27 go the right way. This missed our marks. A search with twice the effort, from another seed, found a lower form, by over 0.02 J/m², in 0 of 40 bare films that keep their phase. The largest gain was 0.00 J/m², or 0% of their mean surface energy. The records give the forms so found, but a film with no such start may have missed as much. One-shot gaps are wider than self-consistent ones by 10% in TiO2, 32% in CeO2, and within 5% of them in our other compounds that had both."}, {"for": ["1 × (F⁻ added on the polarisation's positive face and O replaced by F on its negative one)"], "about": "Single points, in VASP unless another code is named, on r²SCAN+rVV10 structures that the learned potential PET-MAD searched, at 0 K with static nuclei. One-shot HSE06 is HSE06's energy and levels on r²SCAN+rVV10's orbitals, without self-consistency. The crystals' ionisation energies in HSE06, one-shot or self-consistent, against 9 from photoemission on oxides and GaN: 7% off on average (our mark is 10%), and 3 are too large in size; the changes between them are 71% off (mark 50%), and 24 of 27 go the right way. This missed our marks. A search with twice the effort, from another seed, found a lower form, by over 0.02 J/m², in 3 of 34 films with an ending or moved ions that keep their phase. The largest gain was 0.09 J/m², or 8% of their mean surface energy. The records give the forms so found, but a film with no such start may have missed as much. One-shot gaps are wider than self-consistent ones by 10% in TiO2, 32% in CeO2, and within 5% of them in our other compounds that had both."}, {"for": ["1 × (OH⁻ added on the polarisation's positive face and H⁺ added on its negative one)"], "about": "Single points, in VASP unless another code is named, on r²SCAN+rVV10 structures that the learned potential PET-MAD searched, at 0 K with static nuclei. One-shot HSE06 is HSE06's energy and levels on r²SCAN+rVV10's orbitals, without self-consistency. The crystals' ionisation energies in HSE06, one-shot or self-consistent, against 9 from photoemission on oxides and GaN: 7% off on average (our mark is 10%), and 3 are too large in size; the changes between them are 71% off (mark 50%), and 24 of 27 go the right way. This missed our marks. A search with twice the effort, from another seed, found a lower form, by over 0.02 J/m², in 3 of 34 films with an ending or moved ions that keep their phase. The largest gain was 0.09 J/m², or 8% of their mean surface energy. The records give the forms so found, but a film with no such start may have missed as much. With hydrogen on the faces, the levels depend on which of several nearly tied arrangements is lowest. In 33 of our first 94 watered films with several forms, those within 0.1 eV of each other differed by over 0.5 eV in the vacuum's step, and by up to 1.9 eV, or 30% of an ionisation energy. One-shot gaps are wider than self-consistent ones by 10% in TiO2, 32% in CeO2, and within 5% of them in our other compounds that had both."}], "members": [{"member": "nothing", "note": "It has left its phase, as it was cut, and its middle fits the monoclinic (P2₁/c) crystal.", "r²SCAN+rVV10": 4.25, "one-shot HSE06": 5.47}, {"member": "1 × (F⁻ added on the polarisation's positive face and O replaced by F on its negative one)", "note": "A film that we count as having left this phase is 0.15 J/m² lower in r²SCAN+rVV10. Its faces have over 11 μC/cm² of uncancelled charge. Any faces with which it leaves its phase are passed over, so its faces needn't be those that it has at other thicknesses.", "r²SCAN+rVV10": 3.86, "one-shot HSE06": 5.1}, {"member": "1 × (OH⁻ added on the polarisation's positive face and H⁺ added on its negative one)", "note": "It has left its phase, as it was cut, and its middle fits the polar orthorhombic (Pca2₁) crystal.", "r²SCAN+rVV10": 4.06, "one-shot HSE06": 5.07}], "agreement": {"margin": 0.05, "one-shot HSE06 against r²SCAN+rVV10": {"on_each_member's_sign": {"agree": 3, "disagree": 0}, "on_each_pair's_order": {"agree": 2, "disagree": 0, "too_close_to_tell": 1}, "mean_difference": 1.16, "mean_absolute_difference_as_percent_of_the_mean_size": 28.5, "mean_absolute_difference_in_changes_between_members_as_percent_of_their_mean_size": 59.0}}}, {"quantity": "the vacuum's level beside the polarisation's negative face, over that beside its positive one, in eV", "methods_and_checks": [{"for": ["nothing"], "about": "Single points, in VASP unless another code is named, on r²SCAN+rVV10 structures that the learned potential PET-MAD searched, at 0 K with static nuclei. One-shot HSE06 is HSE06's energy and levels on r²SCAN+rVV10's orbitals, without self-consistency. It hasn't been checked against measurements. A search with twice the effort, from another seed, found a lower form, by over 0.02 J/m², in 0 of 40 bare films that keep their phase. The largest gain was 0.00 J/m², or 0% of their mean surface energy. The records give the forms so found, but a film with no such start may have missed as much."}, {"for": ["1 × (F⁻ added on the polarisation's positive face and O replaced by F on its negative one)"], "about": "Single points, in VASP unless another code is named, on r²SCAN+rVV10 structures that the learned potential PET-MAD searched, at 0 K with static nuclei. One-shot HSE06 is HSE06's energy and levels on r²SCAN+rVV10's orbitals, without self-consistency. It hasn't been checked against measurements. A search with twice the effort, from another seed, found a lower form, by over 0.02 J/m², in 3 of 34 films with an ending or moved ions that keep their phase. The largest gain was 0.09 J/m², or 8% of their mean surface energy. The records give the forms so found, but a film with no such start may have missed as much."}, {"for": ["1 × (OH⁻ added on the polarisation's positive face and H⁺ added on its negative one)"], "about": "Single points, in VASP unless another code is named, on r²SCAN+rVV10 structures that the learned potential PET-MAD searched, at 0 K with static nuclei. One-shot HSE06 is HSE06's energy and levels on r²SCAN+rVV10's orbitals, without self-consistency. It hasn't been checked against measurements. A search with twice the effort, from another seed, found a lower form, by over 0.02 J/m², in 3 of 34 films with an ending or moved ions that keep their phase. The largest gain was 0.09 J/m², or 8% of their mean surface energy. The records give the forms so found, but a film with no such start may have missed as much. With hydrogen on the faces, the levels depend on which of several nearly tied arrangements is lowest. In 33 of our first 94 watered films with several forms, those within 0.1 eV of each other differed by over 0.5 eV in the vacuum's step, and by up to 1.9 eV, or 30% of an ionisation energy."}], "members": [{"member": "nothing", "note": "It has left its phase, as it was cut, and its middle fits the monoclinic (P2₁/c) crystal.", "r²SCAN+rVV10": 0.0, "r²SCAN": 0.0, "PBEsol": 0.0, "LDA": 0.0}, {"member": "1 × (F⁻ added on the polarisation's positive face and O replaced by F on its negative one)", "note": "A film that we count as having left this phase is 0.15 J/m² lower in r²SCAN+rVV10. Its faces have over 11 μC/cm² of uncancelled charge. Any faces with which it leaves its phase are passed over, so its faces needn't be those that it has at other thicknesses.", "r²SCAN+rVV10": -0.41, "r²SCAN": -0.42, "PBEsol": -0.41, "LDA": -0.38}, {"member": "1 × (OH⁻ added on the polarisation's positive face and H⁺ added on its negative one)", "note": "It has left its phase, as it was cut, and its middle fits the polar orthorhombic (Pca2₁) crystal.", "r²SCAN+rVV10": 1.17, "r²SCAN": 1.17, "PBEsol": 1.07, "LDA": 1.07}], "agreement": {"margin": 0.05, "all methods": {"on_each_member's_sign": {"agree": 2, "disagree": 0, "too_close_to_tell": 1}, "on_each_pair's_order": {"agree": 3, "disagree": 0}}, "r²SCAN against r²SCAN+rVV10": {"on_each_member's_sign": {"agree": 2, "disagree": 0, "too_close_to_tell": 1}, "on_each_pair's_order": {"agree": 3, "disagree": 0}, "mean_difference": -0.00333, "mean_absolute_difference_as_percent_of_the_mean_size": 0.6, "mean_absolute_difference_in_changes_between_members_as_percent_of_their_mean_size": 0.6}, "PBEsol against r²SCAN+rVV10": {"on_each_member's_sign": {"agree": 2, "disagree": 0, "too_close_to_tell": 1}, "on_each_pair's_order": {"agree": 3, "disagree": 0}, "mean_difference": -0.0333, "mean_absolute_difference_as_percent_of_the_mean_size": 6.3, "mean_absolute_difference_in_changes_between_members_as_percent_of_their_mean_size": 6.3}, "LDA against r²SCAN+rVV10": {"on_each_member's_sign": {"agree": 2, "disagree": 0, "too_close_to_tell": 1}, "on_each_pair's_order": {"agree": 3, "disagree": 0}, "mean_difference": -0.0233, "mean_absolute_difference_as_percent_of_the_mean_size": 8.2, "mean_absolute_difference_in_changes_between_members_as_percent_of_their_mean_size": 8.2}}}]}